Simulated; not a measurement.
{"formula": "KLiMg2Br6", "space_group": "C2/c", "property": "effective masses", "method": {"name": "r²SCAN+rVV10 without spin–orbit coupling or phonons, as the bare bands' conductivity masses, averaged over each edge's carriers at 300 K", "program": "The DFT code and BoltzTraP2 26.3.1", "known_error": "We have no test on bands as narrow as its holes', whose masses depend strongly on the functional, and whose real carriers often hop as small polarons, while in our tests the electrons' masses of 12 semiconductors were 8% off HSE06's."}, "notes": ["A carrier's mass is the harmonic mean over directions.", "The distance to the next band is the least at one k-point, among the states within 0.1 eV of the edge.", "A density-of-states mass gives the effective density of states at 300 K, and can lie under the conductivity mass where a band isn't parabolic.", "Coordinates of k are in the reciprocal axes of the conventional cell.", "The remaining notes are on the crystal's structure and ground state.", "The gap of a halide in r²SCAN+rVV10 is typically 25 to 35% too narrow, by our tests."], "caution": "Some of these results are doubtful; see the notes after them.", "structure": {"cell": {"a": 14.064, "b": 12.503, "c": 7.814, "beta": 111.47}, "sites": [["K", "4e", 0, 0.148, 0.25], ["Li", "4e", 0, 0.8122, 0.25], ["Mg", "8f", 0.1894, 0.4299, 0.2033], ["Br", "8f", 0.127, 0.2603, 0.0402], ["Br", "8f", 0.1207, 0.0622, 0.6628], ["Br", "8f", 0.1285, 0.4182, 0.4742]], "relaxed_in": "r²SCAN+rVV10", "starting_structure": "a calculated one from the Alexandria database"}, "values": {"electron_mass_mₑ": 0.4, "electron_masses_by_direction_mₑ": {"at 6° from c": 0.38, "at 6° from the normal to the bc plane": 0.41, "along b": 0.42}, "electron_density_of_states_mass_mₑ": 0.39, "effective_density_of_conduction_states_at_300_K_per_cm3": 6.2e+18, "conduction_bottom_at": "Γ", "distance_to_the_next_conduction_band_eV": 1.13, "hole_mass_mₑ": 13, "hole_masses_by_direction_mₑ": {"along a": 8.1, "along b": 18, "normal to the ab plane": 19}, "hole_density_of_states_mass_mₑ": 11, "effective_density_of_valence_states_at_300_K_per_cm3": 9.1e+20, "valence_top_at": "zone-boundary point k = (1, 0, 0)", "distance_to_the_next_valence_band_eV": 0.0}, "ground_state": {"method": "r²SCAN+rVV10", "program": "dft", "energy_above_hull_meV_per_atom": 94, "magnetic_order": "none"}, "notes_on_the_results": {"notes": ["With spin–orbit coupling the valence top is at Γ, so the holes' masses may differ from these."]}, "run_times": {"this_property": ["r²SCAN+rVV10 single point with band energies, 6 runs (20 atoms, 18 k-points): from 13 s (bands at 30 k-points) to 51 s (bands at 320 k-points) on 16 vCPUs (Intel Xeon), summing to 2.8 min.", "BoltzTraP2, band interpolation and Boltzmann transport (20 atoms, 9 bands, 401 irreducible k-points): 8 s on 4 vCPUs (AMD EPYC).", "Together these used 46 vCPU-minutes."]}}